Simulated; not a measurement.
{"formula": "CsTlBr4", "space_group": "P2_12_12_1", "property": "spin–orbit splittings at the band edges", "method": {"name": "r²SCAN with spin–orbit coupling", "program": "dft", "known_error": "In our tests on 11 semiconductors with no atom heavier than tellurium, r²SCAN's split-off energies were typically 5% under the measured ones (in Carrier and Wei, arXiv:cond-mat/0403409), while its gaps are usually too narrow, and its spin splittings have had only one test against measurement (Sakano et al., arXiv:1205.3005)."}, "notes": ["The bands, and so the gap, were made self-consistent with spin–orbit coupling, with no atom moved.", "Coordinates of k are in the reciprocal axes of the conventional cell.", "The remaining notes are on the crystal's structure and ground state.", "The gap of a halide in r²SCAN+rVV10 is typically 25 to 35% too narrow, by our tests."], "values": {"r²SCAN_gap_without_the_coupling_eV": 2.15, "r²SCAN_gap_with_the_coupling_eV": 2.08, "valence_top_at": "near k = (0, 0, 0.17)", "conduction_bottom_at": "Γ", "valence_spin_splitting_meV": 13, "valence_spin_splitting_coefficient_α_eV_Å": 0.11, "conduction_spin_splitting_meV": 0, "conduction_spin_splitting_coefficient_α_eV_Å": "under 0.05"}, "structure": {"cell": {"a": 6.71, "b": 7.519, "c": 17.479}, "sites": [["Cs", "4a", 0.0909, 0.0413, 0.3674], ["Tl", "4a", 0.0826, 0.033, 0.6308], ["Br", "4a", 0.042, 0.0371, 0.1575], ["Br", "4a", 0.0815, 0.3022, 0.9574], ["Br", "4a", 0.0808, 0.6046, 0.7382], ["Br", "4a", 0.0891, 0.3263, 0.5507]], "relaxed_in": "r²SCAN+rVV10", "starting_structure": "a calculated one from the Materials Project"}, "ground_state": {"method": "r²SCAN+rVV10", "program": "dft", "energy_above_hull_meV_per_atom": 4, "magnetic_order": "none"}, "notes_on_the_results": {"notes": ["Without the coupling, neither edge is a threefold level that lies clear of the other bands, so no split-off energy is given.", "Spins at the valence edge: the band's two branches lie 13 meV apart. The edge lies 0.060 Å⁻¹ from Γ, where time reversal makes them meet, and 4.1 meV higher than the band there. Near Γ they part by 2αk, with a linear coefficient α of 0.11 eV Å along [0 0 1] and under 0.05 across it. The spins keep mostly to one axis, along [0 0 1]. Their component along it makes up 92% of their squared length, with each direction of k weighted by its splitting squared. But the spin–orbit field that splits the branches keeps less to one axis than the spins do, since they follow it more fully along some axes than along others. The field's share, which is the largest α² over the sum of α² along α's three principal axes, is 82%, and counts as the overall share. Rashba's pattern makes up 0% of the spins' squared length, with the same weights.", "Spins at the conduction edge: the band's two branches lie within 1 meV of each other. Near Γ they have no splitting that is linear in k, or one with a coefficient under 0.05 eV Å. The fit gives about 0.039, which is too small to be resolved here."]}, "run_times": {"this_property": ["r²SCAN single point (24 atoms, 12 k-points): 26 s on 4 vCPUs (AMD EPYC).", "r²SCAN single point (24 atoms, 48 k-points): 18 s on 16 vCPUs (AMD EPYC).", "r²SCAN single point with band energies, 2 runs (24 atoms, 12 k-points): 20 s (bands at 14 k-points) and 26 s (bands at 33 k-points) on 16 vCPUs (AMD EPYC).", "r²SCAN+SOC single point with band energies (24 atoms, 12 k-points, with a search for the band edges over many further k-points): 3.5 min on 16 vCPUs (AMD EPYC).", "Together these used 75 vCPU-minutes."]}}